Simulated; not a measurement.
{"formula": "YCr2Si2", "space_group": "I4/mmm", "property": "Bader charges", "method": {"name": "r²SCAN, with Bader's analysis of the density", "program": "our DFT code", "known_error": "In our tests on over 100 crystals, our DFT code's and VASP's mean charges of an element differed by 0.01 e in the median, and by about 0.3 e at most, in perchlorates, where our DFT code's match a calculation with all the electrons."}, "notes": ["A Bader charge is not an oxidation state: in a salt it's usually smaller, and in an alloy it also counts how the atoms share the space.", "Our own script averages the atoms' charges, and gives any maximum of the density on a bond between two like atoms of a non-metal or metalloid to those atoms.", "Electrons between the atoms, as in an electride, count as an atom's unless the density has a maximum there.", "The remaining notes are on the crystal's structure and ground state.", "r²SCAN can give a metal moments that are too large, or that the real one lacks, and can choose the wrong order.", "r²SCAN's large moments on Cr made several metals' volumes over 5% too large in our tests."], "values": {"mean_charges_e": {"Y": 1.67, "Cr": 0.43, "Si": -1.27}, "mean_basin_volumes_Å3": {"Y": 15.2, "Cr": 13.6, "Si": 21.2}}, "structure": {"cell": {"a": 3.981, "c": 10.702}, "sites": [["Y", "2a", 0, 0, 0], ["Cr", "4d", 0, 0.5, 0.25], ["Si", "4e", 0, 0, 0.3886]], "relaxed_in": "r²SCAN", "starting_structure": "a calculated one from the Materials Project"}, "ground_state": {"method": "r²SCAN", "program": "our DFT code", "energy_above_hull_meV_per_atom": 0, "magnetic_order": "antiferromagnetic"}, "run_times": {"this_property": ["Our DFT code, r²SCAN single point with Bader charges (5 atoms, 972 k-points, spin-polarised): 39 s on 4 vCPUs (AMD EPYC)."]}}